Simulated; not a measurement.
{"formula": "La4C2N5", "space_group": "C2/m", "property": "electric field gradients and quadrupole couplings", "method": {"name": "r²SCAN", "program": "dft", "known_error": "In our tests on 74 crystals, 83 quadrupole couplings of various elements lay typically 10% from the measured ones, and within 25% four times in five, though small ones can be far off."}, "notes": ["The gradients are for atoms at rest. Vzz is the tensor's principal value of largest size. A coupling is the size of eQVzz/h, for the isotope's tabulated quadrupole moment Q (Stone, IAEA, INDC(NDS)-0833, 2021). A site's number counts its element's sites in the structure's order."], "caution": "Some of these results are doubtful; see the notes after them.", "values": {"sites": {"La1": {"Vzz_1e21_V_per_m2": 8.63, "asymmetry": 0.42, "isotope": "139La", "quadrupole_coupling_size_MHz": 43.0, "highest_NQR_line_MHz": 9.05}, "La2": {"Vzz_1e21_V_per_m2": -9.12, "asymmetry": 0.72, "isotope": "139La", "quadrupole_coupling_size_MHz": 45.4, "highest_NQR_line_MHz": 9.21}, "C": {"Vzz_1e21_V_per_m2": -0.54, "asymmetry": 0.04}, "N1": {"Vzz_1e21_V_per_m2": -0.96, "asymmetry": 0.95, "Vzz_axis": "at 46° to its shortest bond (to La)", "isotope": "14N", "quadrupole_coupling_size_MHz": 0.475, "highest_NQR_line_MHz": 0.469}, "N2": {"Vzz_1e21_V_per_m2": 4.41, "asymmetry": 0.99, "isotope": "14N", "quadrupole_coupling_size_MHz": 2.18, "highest_NQR_line_MHz": 2.18}, "N3": {"Vzz_1e21_V_per_m2": 4.43, "asymmetry": 0.77, "Vzz_axis": "towards a neighbouring C", "isotope": "14N", "quadrupole_coupling_size_MHz": 2.19, "highest_NQR_line_MHz": 2.06}}}, "structure": {"cell": {"a": 12.345, "b": 3.758, "c": 8.996, "beta": 130.05}, "sites": [["La", "4i", 0.077, 0, 0.3397], ["La", "4i", 0.3093, 0, 0.8865], ["C", "4i", 0.425, 0, 0.4068], ["N", "2a", 0, 0, 0], ["N", "4i", 0.3101, 0, 0.4064], ["N", "4i", 0.3927, 0, 0.2229]], "relaxed_in": "r²SCAN", "starting_structure": "a calculated one from the Open Quantum Materials Database"}, "ground_state": {"method": "r²SCAN", "program": "dft", "energy_above_hull_meV_per_atom": 40, "magnetic_order": "none"}, "notes_on_the_results": {"notes": ["By Löwdin's projections, N1's p orbital along the axis of Vzz holds 1.38 electrons, and the two across it 1.37 each on average; N2's p orbital along the axis of Vzz holds 1.22 electrons, and the two across it 1.44 each on average; N3's p orbital along the axis of Vzz holds 1.21 electrons, and the two across it 1.44 each on average. These counts move charge from anions to cations, so they compare only between sites with like neighbours, and to about 0.03 electron. In our tests such counts followed large changes of a gradient, but not always those of about 10%.", "At La1, La2 and C, a coarser mesh of k-points may change the gradient by up to a quarter, or by 0.04 × 10²¹ V/m² where it is small.", "Where the asymmetry is near 1, Vzz's sign and axis say little."]}, "run_times": {"this_property": ["r²SCAN single point with electric field gradients, 2 runs (11 atoms): 8 s (648 k-points) and 14 s (1,176 k-points) on 16 vCPUs (AMD EPYC).", "r²SCAN single point (11 atoms, 648 k-points): 15 s on 16 vCPUs (AMD EPYC).", "Together these used 9.9 vCPU-minutes."]}}